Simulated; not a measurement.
{"formula": "ScCoCuGa", "space_group": "F-43m", "property": "magnetocrystalline anisotropy and orbital moments", "method": {"name": "r²SCAN with spin–orbit coupling, in the projected form, by second variation, summed by tetrahedra", "program": "dft", "known_error": "On 20 ferromagnetic metals in our tests, given their measured structures and orders, it had the measured easy direction for 16 and the anisotropy constant within a factor of two for 10, but another order can reverse its sign. r²SCAN has no unique form for spins that can tilt. On 60 random magnets with small cells, in the DFT code but with smearing, older PAW data and coarser k-meshes, the spin–orbit part in its multicollinear form, which we trust less, differed from the projected form's by a median of 21%, and had the other sign for 6. In the projected form, second variation came within 10% of self-consistent runs for 56 of the 58 of those that had both."}, "notes": ["The anisotropy is for 0 K, and includes the dipolar energy. We haven't tested the orbital moments against measurements.", "The remaining notes are on the crystal's structure and ground state.", "r²SCAN puts the magnetic metals Cr, Fe and Co too low in energy beside many of their compounds, so one that has been made can seem unstable, most of all where that element is among its competing phases.", "r²SCAN can give a metal moments that are too large, or that the real one lacks, and can choose the wrong order."], "structure": {"cell": {"a": 6.107}, "sites": [["Sc", "4a", 0, 0, 0], ["Co", "4c", 0.25, 0.25, 0.25], ["Cu", "4d", 0.75, 0.75, 0.75], ["Ga", "4b", 0.5, 0.5, 0.5]], "relaxed_in": "r²SCAN", "starting_structure": "a calculated one from the Open Quantum Materials Database"}, "values": {"anisotropy_constant_MJ_per_m3": -0.14, "anisotropy_energy_meV_per_magnetic_atom": -0.051, "easy_plane_at_right_angles_to": "c", "direction_is_clear_of_the_k_point_error": true, "orbital_moments_μB": {"spins along c": {"Co": 0.062, "Cu": 0.003}, "spins along a": {"Co": 0.063, "Cu": 0.0}}}, "ground_state": {"method": "r²SCAN", "program": "dft", "energy_above_hull_meV_per_atom": 72, "magnetic_order": "antiferromagnetic"}, "notes_on_the_results": {"notes": ["In the calculated order, spins are opposed in 2/3 of the Co–Co pairs at 4.32 Å and in none at 6.11 Å. The real crystal's pattern can be another.", "Spin–orbit coupling is added to the collinear state by second variation. In r²SCAN the spin moments within atomic spheres are Co ±1.63 μB.", "The spins lie in the plane at right angles to c. Along c they cost 0.051 meV per magnetic atom more, so K = −0.142 MJ/m³, to within about 0.008 from the k-points and how they are summed. The order has less symmetry than the crystal, and this is for the domain whose spins are reversed by the shortest step along [011] and kept by that along [110].", "In meV per magnetic atom, the energy along a less that along c is made of −0.042 from spin–orbit coupling in second variation with smearing, −0.002 from removing the smearing and −0.007 from the dipolar fields between the atoms (without a sample's shape). Half the change in each element's spin–orbit energy is Sc +0.003, Co −0.036, Cu −0.012, Ga +0.004. That splits what two elements cause together equally between them, and would add up to the first part if second order were exact.", "Orbital moments are means over a site's atoms, projected on orthogonalised (Löwdin) atomic orbitals, in second variation, and positive where parallel to the atom's spin.", "The dipolar part is summed over the spin density of the run without spin–orbit coupling. It leaves out each atom's field on itself, taking an atom to be all the points that lie nearest to it.", "In its projected form, r²SCAN sees the spin density only along the direction that is being tested, so a tilt of the spins away from that direction has no exchange field.", "The finest k-mesh has 3,456 points. The directions' energies are summed on it by tetrahedra, which have no smearing but converge more slowly with the k-mesh. The density, the spin and orbital moments and the elements' shares have a Gaussian smearing of 0.1 eV. The PAW data and the cutoff, of 561 eV, are the defaults of the DFT code."]}, "run_times": {"this_property": ["r²SCAN single point (8 atoms, 432 k-points, spin-polarised): 55 s on 4 vCPUs (Intel Xeon).", "NumPy and SciPy, dipolar sum over the spin density: 5 s on 4 vCPUs (Intel Xeon).", "r²SCAN single point with force-theorem magnetic anisotropy, continued from the converged state (8 atoms, 432 k-points, 3,456-point k-mesh for the non-self-consistent bands, spin-polarised): 19 min on 4 vCPUs (Intel Xeon).", "Together these used 78 vCPU-minutes."]}}